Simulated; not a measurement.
{"formula": "Zr4PdPt", "space_group": "Cmmm", "property": "orbital make-up of the electronic states", "method": {"name": "r²SCAN, with Löwdin's projections of the states", "program": "our DFT code", "known_error": "In our tests on 61 crystals, our DFT code and VASP agreed within 0.05 eV on a centre and 1 point on a share nine times in ten, but another choice of orbitals often changes a share by 10 to 60% of itself, and typically moves a centre by 0.1 eV, or by 0.3 for an early metal's d and 0.7 for a metal's p."}, "notes": ["Our DFT code projects the states on free atoms' orbitals, made orthogonal by Löwdin's method, and our own script averages over energy, so counts and shares are approximate.", "A shell's centre is the mean energy of the middle 80% of its filled states, over all its element's atoms, and its marks are the means around their 10% and 90% points. Its count includes its share of the bonds, so a formally empty shell has one too.", "Energies are from the Fermi level, and states are counted down to −12 eV, or −17 for Zr 4d. A shell may have gaps between its marks, so its centre is a mean and needn't be a level. Weight in a distant band can pull a mark far out, and the centre too.", "Densities of states are of both spins, and are converged to about 5%, except beside narrow peaks and in dips. Those at the Fermi level are averaged over about 0.1 eV, so beside a steep edge they take in its tail.", "The rest of the states lies in shells that aren't named, such as most elements' outer s, or in no orbital, as between the atoms. Most metals' empty p shells aren't projected on, so their neighbours' counts and shares take in part of that weight.", "These states are calculated without spin–orbit coupling, which would split Pt 5d."], "caution": "The crystal's structure or ground state is in some doubt; see the notes after the results.", "values": {"filled_shells": {"Zr 4d": {"electrons_per_atom": 3.0, "centre_eV": -1.86, "lower_mark_eV": -4.5, "upper_mark_eV": -0.4}, "Pd 4d": {"electrons_per_atom": 9.2, "centre_eV": -3.76, "lower_mark_eV": -4.7, "upper_mark_eV": -2.2}, "Pt 5d": {"electrons_per_atom": 8.9, "centre_eV": -4.11, "lower_mark_eV": -4.8, "upper_mark_eV": -2.4}}, "states_at_the_fermi_level_per_eV_per_atom": 0.49, "mean_states_per_eV_per_atom_in_ranges_from_the_fermi_level": {"−1.5 to 0 eV": 0.96, "−0.3 to 0 eV": 0.61, "0 to 0.3 eV": 0.52, "0 to 1.5 eV": 1.02}, "shares_at_the_fermi_level_percent": {"Zr 4d": 68, "Pt 5d": 7, "Pd 4d": 6, "the rest": 19}, "states_at_the_fermi_level_per_eV_per_atom_of_its_element": {"Zr 4d": 0.5, "Pd 4d": 0.18, "Pt 5d": 0.21}}, "structure": {"cell": {"a": 4.736, "b": 10.679, "c": 4.737}, "sites": [["Zr", "4i", 0, 0.3441, 0], ["Zr", "4j", 0, 0.1561, 0.5], ["Pd", "2a", 0, 0, 0], ["Pt", "2c", 0.5, 0, 0.5]], "relaxed_in": "r²SCAN", "starting_structure": "a calculated one from the Open Quantum Materials Database"}, "ground_state": {"method": "r²SCAN", "program": "our DFT code", "energy_above_hull_meV_per_atom": 15, "magnetic_order": "none"}, "notes_on_the_results": {"notes": ["Within 1.5 eV of the Fermi level the density of states, per eV and atom and averaged over about 0.1 eV, is highest (1.86) at −0.95 eV. It stays above half of that from −1.13 to −0.63 eV. Within 1.5 eV of the Fermi level it is lowest (0.47) at +0.05 eV.", "The remaining notes are on the crystal's structure and ground state.", "Another structure of this formula, one from Alexandria in space group P4/mcc, lies 8 meV per atom below the crystal."]}, "run_times": {"this_property": ["Our DFT code, r²SCAN single point with density of states (6 atoms, 8×8×8 k-mesh, 3,150-point k-mesh for the density of states): 19 s on 16 vCPUs (AMD EPYC)."]}}